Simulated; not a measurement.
{"material": "amorphous SiO₂/largely crystalline HfO₂ with an oxide layer of 75% Dy and 25% Rb", "family": "dipole layers between amorphous silica and largely crystalline hafnia", "design": {"dopant": "Rb", "codopant": "Dy", "share": 75}, "added_cations_1e14_per_cm2": {"Dy": 5.44, "Rb": 1.81}, "method": "Learned potentials made this structure. NEP89 quenched the two films, and PET-MAD relaxed them, and then, with every mass set to 25 u, melted the middle of the stack at 5000 K, held it at 3200 K for 4.5 ps, cooled it to 1400 K in 9 ps and then to 100 K, and relaxed it. r²SCAN in our DFT code at 500 eV (PAW, Γ point, dipole correction) then relaxed it for up to 12 steps, towards 0.12 eV/Å. Atoms tagged 0 stayed where the potentials put them, and those tagged 2 moved as one body. The undoped stacks' and crystalline oxides' values were calculated beforehand in our DFT code, with the same PAW files. A threshold shift is the vacuum step of a blank, which is the same stack with a layer of HfO₂, less this stack's. The learned potential is poor for open 4f shells, so it melted Y in place of Dy, and only the DFT relaxation tells the two apart. There Dy is trivalent, with its 4f electrons held in the core, so their levels are left out of the gap.", "check_against_measurements": "This method missed its check: for six elements, differences between mean shifts were 0.32 V off, where 0.25 was allowed and predicting no change gives 0.44. That supports a large change's direction, and not its size. The other quantities are unchecked. Measured with Dy alone, in other stacks: about −0.25 V from a 1 nm cap, of which an unknown share reached the interface (Van Elshocht et al., Journal of Vacuum Science and Technology B 27, 209, 2009). No measured shift was compared for Rb.", "limits": "There is no silicon channel, gate metal or fixed charge, and the layer was put at the interface by hand. The potentials have no explicit long-range electrostatics. PET-MAD's energies favour large dipoles more than r²SCAN's do, so it probably exaggerates differences between layers. The slab's free faces can set its gap. The melt's height is fixed by an assumed volume for each oxide, which the added thickness mostly repeats.", "note": "This is one small glass. Its step scatters from glass to glass by 0.6 to 1.2 V, depending on the layer, so only the mean of many is a prediction. A state's shares are as our DFT code divides it among the atoms, and another division would give other shares.", "caution": "Some of these results are doubtful; see the notes after them.", "zero_of_the_shifts": "The blank only adds HfO₂ to HfO₂, which should shift nothing, yet its vacuum step lies 0.26 ± 0.05 V from that of the stack with no layer, for an unknown cause. So the zero of these shifts is unsure by about that much, and those from the blank were mostly more negative than the measured ones.", "threshold_shift_of_all_cells_V": {"mean": -0.789, "standard_error": 0.092, "cells": 127, "mean_from_the_stack_with_no_layer": -0.521}, "r2SCAN": {"vacuum_step_hafnia_less_silica_eV": -0.115, "slab_gap_eV": 4.087, "highest_filled_state_shares": {"O": 0.95, "Si": 0.0, "Hf": 0.03, "Dy": 0.02, "Rb": 0.0}, "lowest_empty_state_shares": {"O": 0.65, "Si": 0.17, "Hf": 0.02, "Dy": 0.15, "Rb": 0.01}, "threshold_shift_V": -1.313, "largest_force_left_eV_per_angstrom": 0.093, "dopants": {"Dy": {"effective_coordination_number": 5.09, "oxygen_bond_angstrom": 2.243, "share_of_its_oxygens_on_Si": 0.34, "share_of_its_oxygens_on_Hf": 0.72}, "Rb": {"effective_coordination_number": 6.9, "oxygen_bond_angstrom": 2.925, "share_of_its_oxygens_on_Si": 0.8, "share_of_its_oxygens_on_Hf": 0.4}}, "Si_O_Si_bridges": 42, "oxygens_on_one_Si": 12, "O_O_bonds": 0}, "structure_from_the_learned_potentials": {"cell_angstrom": [10.5, 10.5, 29.0], "elements": "O Si Si Si O O O Si O O O Si Si O Si O Si Si Si O Si O O Si O O O Si Si O O O O O Si O O Si O O Si O O O O Si O O Si O O O O Si O Si O O O Si Si O O Si O O O O O O O O O O O O O O O Hf O O O Hf O O O Hf O O Hf O Hf O O O O Hf O O O Hf O O Hf O O Hf Hf Hf O O O Hf O Hf O O O O O Hf Hf Hf Hf O O O Hf Hf O O Hf O O O Hf Hf Hf O Hf O O O O O O Dy Rb Dy O Rb Dy Dy O O Dy O O O Dy O", "tags": "001111000001101110010001101001100011101001111100110101001111100011011110122121111112121212212111211222211221211221212212121221111222122211212221111111111111111111", "positions_angstrom": [[3.377, 3.662, 5.746], [4.443, 4.417, 6.73], [7.321, 6.761, 8.78], [9.378, 3.567, 13.734], [8.923, 8.17, 11.18], [1.754, 6.868, 12.609], [4.053, 10.207, 8.195], [3.452, 9.07, 7.192], [10.32, 10.194, 5.559], [0.429, 7.787, 6.843], [9.6, 4.135, 7.057], [5.598, 0.986, 13.195], [3.919, 10.015, 11.092], [0.727, 4.237, 5.102], [1.728, 4.261, 14.586], [3.008, 0.529, 10.247], [2.957, 7.998, 12.932], [1.226, 7.245, 8.191], [0.24, 4.218, 8.176], [2.697, 4.488, 13.262], [5.361, 7.169, 6.674], [0.87, 9.965, 8.014], [9.397, 2.346, 5.069], [9.456, 8.557, 9.703], [0.569, 1.341, 9.918], [4.699, 8.564, 6.288], [7.668, 3.562, 10.496], [9.644, 3.925, 5.47], [10.428, 0.563, 8.69], [2.903, 8.855, 11.572], [9.266, 10.158, 9.427], [4.219, 6.012, 6.607], [7.773, 5.666, 7.702], [6.551, 6.678, 5.682], [1.918, 1.584, 10.808], [5.094, 3.354, 10.567], [10.129, 3.838, 9.604], [0.819, 9.331, 6.514], [0.193, 4.423, 14.161], [2.749, 7.837, 8.029], [1.814, 3.294, 5.949], [8.308, 8.043, 8.642], [1.67, 1.427, 12.38], [9.072, 2.279, 14.645], [6.392, 10.237, 13.755], [2.917, 5.74, 12.25], [6.019, 4.172, 6.337], [0.948, 5.666, 8.287], [6.471, 2.467, 10.584], [6.558, 1.409, 9.409], [9.992, 1.498, 7.436], [3.243, 8.923, 14.209], [1.41, 1.772, 5.538], [3.748, 3.911, 9.873], [2.364, 9.515, 6.063], [7.235, 5.285, 6.192], [4.106, 6.772, 12.832], [2.47, 3.018, 10.246], [0.396, 7.871, 9.469], [9.168, 4.001, 10.9], [8.157, 6.751, 11.582], [4.112, 3.984, 8.254], [5.928, 7.349, 8.202], [10.37, 1.303, 5.855], [7.117, 6.425, 10.324], [9.602, 3.096, 12.169], [1.483, 3.366, 7.547], [6.503, 1.828, 12.102], [5.302, 9.435, 10.555], [9.245, 5.554, 11.37], [3.354, 5.293, 10.738], [8.346, 4.826, 5.076], [7.03, 1.518, 17.922], [3.509, 5.22, 22.114], [0.008, 10.469, 22.111], [3.835, 3.159, 17.371], [7.008, 7.747, 21.924], [5.057, 6.385, 20.395], [1.783, 3.923, 18.828], [1.648, 9.87, 18.11], [5.235, 8.843, 20.006], [8.581, 3.831, 19.414], [4.809, 1.859, 14.297], [0.009, 3.746, 23.5], [1.752, 9.045, 20.094], [8.757, 2.452, 23.871], [3.791, 5.906, 18.302], [1.758, 1.082, 22.393], [8.174, 4.591, 13.918], [5.258, 7.704, 23.879], [3.509, 3.744, 23.496], [8.752, 1.344, 20.317], [5.26, 1.082, 22.393], [3.685, 9.61, 18.306], [6.154, 9.453, 16.758], [5.95, 6.228, 15.463], [3.507, 2.493, 21.91], [8.568, 5.426, 18.186], [1.528, 1.208, 18.963], [1.762, 4.892, 23.93], [3.508, 10.466, 22.108], [8.758, 6.338, 22.411], [1.758, 2.452, 23.864], [7.438, 9.138, 18.862], [2.043, 2.383, 17.249], [8.759, 10.149, 23.927], [0.009, 5.222, 22.118], [8.311, 8.943, 16.978], [0.008, 9.002, 23.506], [1.866, 5.73, 17.736], [8.968, 0.161, 16.364], [5.258, 2.451, 23.866], [0.001, 2.497, 21.912], [8.608, 2.092, 16.594], [5.259, 4.891, 23.929], [0.219, 7.635, 19.71], [10.5, 7.749, 21.925], [8.756, 7.706, 23.886], [5.492, 1.118, 20.169], [7.007, 2.495, 21.911], [2.018, 5.266, 15.822], [8.758, 1.085, 22.396], [6.781, 7.521, 19.869], [5.261, 6.334, 22.407], [7.01, 3.744, 23.499], [10.187, 8.996, 18.28], [1.919, 6.411, 20.301], [1.938, 7.714, 18.002], [7.049, 2.421, 19.748], [3.509, 9.0, 23.503], [7.01, 5.22, 22.116], [1.76, 10.147, 23.924], [7.845, 6.262, 15.014], [5.257, 10.147, 23.925], [1.756, 7.706, 23.878], [8.76, 4.893, 23.931], [5.63, 10.252, 18.584], [3.44, 7.861, 19.685], [7.009, 9.0, 23.505], [10.323, 2.649, 17.363], [1.759, 6.335, 22.407], [7.009, 10.467, 22.111], [3.506, 7.745, 21.922], [8.746, 6.789, 20.172], [4.255, 0.396, 12.43], [2.095, 0.49, 16.436], [7.747, 4.2, 16.733], [6.086, 9.984, 8.752], [9.085, 10.289, 13.269], [2.796, 0.91, 14.203], [0.01, 5.94, 18.525], [5.604, 4.4, 13.187], [5.648, 8.569, 14.892], [5.465, 4.712, 17.199], [7.817, 8.316, 15.079], [1.982, 2.77, 15.148], [10.399, 2.663, 19.649], [6.778, 6.299, 18.298], [8.906, 6.819, 16.669], [7.454, 6.888, 12.98], [3.773, 4.29, 19.919], [5.735, 3.875, 19.269]]}, "structure_after_r2SCAN": {"cell_angstrom": [10.5, 10.5, 29.0], "elements": "O Si Si Si O O O Si O O O Si Si O Si O Si Si Si O Si O O Si O O O Si Si O O O O O Si O O Si O O Si O O O O Si O O Si O O O O Si O Si O O O Si Si O O Si O O O O O O O O O O O O O O O Hf O O O Hf O O O Hf O O Hf O Hf O O O O Hf O O O Hf O O Hf O O Hf Hf Hf O O O Hf O Hf O O O O O Hf Hf Hf Hf O O O Hf Hf O O Hf O O O Hf Hf Hf O Hf O O O O O O Dy Rb Dy O Rb Dy Dy O O Dy O O O Dy O", "tags": "001111000001101110010001101001100011101001111100110101001111100011011110122121111112121212212111211222211221211221212212121221111222122211212221111111111111111111", "positions_angstrom": [[3.377, 3.662, 5.746], [4.443, 4.417, 6.73], [7.316, 6.758, 8.79], [9.854, 3.391, 13.677], [8.945, 8.135, 11.166], [2.252, 6.594, 12.883], [4.053, 10.207, 8.195], [3.452, 9.07, 7.192], [10.32, 10.194, 5.559], [0.429, 7.787, 6.843], [9.6, 4.135, 7.057], [5.976, 0.678, 13.012], [4.08, 9.76, 11.04], [0.727, 4.237, 5.102], [2.259, 3.941, 14.539], [2.914, 0.07, 10.292], [3.559, 7.647, 13.024], [1.226, 7.245, 8.191], [0.24, 4.218, 8.176], [3.149, 4.123, 13.16], [5.361, 7.169, 6.674], [0.87, 9.965, 8.014], [9.397, 2.346, 5.069], [9.444, 8.552, 9.69], [0.642, 1.255, 9.939], [4.699, 8.564, 6.288], [7.839, 3.499, 10.519], [9.644, 3.925, 5.47], [10.428, 0.563, 8.69], [3.282, 8.543, 11.722], [9.257, 10.155, 9.407], [4.219, 6.012, 6.607], [7.773, 5.666, 7.702], [6.551, 6.678, 5.682], [2.035, 1.322, 10.824], [5.273, 3.358, 10.555], [10.232, 3.775, 9.596], [0.819, 9.331, 6.514], [0.707, 4.149, 14.167], [2.749, 7.837, 8.029], [1.814, 3.294, 5.949], [8.307, 8.036, 8.625], [1.874, 1.181, 12.413], [9.557, 2.078, 14.544], [6.878, 9.92, 13.343], [3.27, 5.455, 12.25], [6.019, 4.172, 6.337], [0.948, 5.666, 8.287], [6.62, 2.432, 10.536], [6.626, 1.425, 9.306], [9.992, 1.498, 7.436], [4.035, 8.568, 14.236], [1.41, 1.772, 5.538], [3.861, 3.754, 9.868], [2.364, 9.515, 6.063], [7.235, 5.285, 6.192], [4.594, 6.377, 12.671], [2.75, 2.663, 10.218], [0.393, 7.882, 9.458], [9.325, 3.964, 10.915], [8.224, 6.698, 11.58], [4.112, 3.984, 8.254], [5.928, 7.349, 8.202], [10.37, 1.303, 5.855], [7.164, 6.391, 10.332], [9.961, 3.045, 12.079], [1.483, 3.366, 7.547], [6.742, 1.717, 12.0], [5.434, 9.272, 10.356], [9.346, 5.536, 11.318], [3.339, 5.104, 10.667], [8.346, 4.826, 5.076], [8.004, 1.249, 17.836], [4.522, 4.9, 22.032], [1.021, 10.149, 22.029], [4.65, 3.037, 17.038], [8.021, 7.427, 21.842], [6.056, 6.064, 20.322], [2.765, 3.624, 18.761], [2.609, 9.571, 18.05], [6.222, 8.516, 19.891], [9.511, 3.551, 19.322], [5.269, 1.376, 14.278], [1.022, 3.426, 23.418], [2.742, 8.725, 20.011], [9.77, 2.132, 23.789], [4.766, 5.64, 18.231], [2.772, 0.763, 22.312], [8.685, 4.463, 13.824], [6.271, 7.385, 23.798], [4.522, 3.425, 23.415], [9.745, 1.054, 20.221], [6.274, 0.762, 22.312], [4.657, 9.306, 18.198], [7.133, 9.272, 16.603], [6.755, 6.087, 15.574], [4.52, 2.174, 21.829], [9.547, 5.135, 18.078], [2.468, 0.928, 18.876], [2.776, 4.572, 23.849], [4.522, 10.147, 22.026], [9.772, 6.018, 22.329], [2.771, 2.132, 23.783], [8.399, 8.816, 18.717], [2.918, 2.112, 17.156], [9.772, 9.829, 23.846], [1.023, 4.902, 22.036], [9.244, 8.733, 16.827], [1.021, 8.682, 23.425], [2.848, 5.409, 17.629], [9.979, -0.065, 16.221], [6.272, 2.131, 23.784], [1.014, 2.178, 21.831], [9.508, 1.836, 16.539], [6.272, 4.571, 23.848], [1.211, 7.32, 19.599], [11.513, 7.429, 21.843], [9.769, 7.386, 23.804], [6.508, 0.765, 20.082], [8.02, 2.175, 21.83], [2.672, 4.974, 15.706], [9.771, 0.765, 22.315], [7.783, 7.216, 19.789], [6.274, 6.014, 22.326], [8.023, 3.424, 23.417], [11.168, 8.695, 18.193], [2.93, 6.066, 20.212], [2.898, 7.392, 17.935], [8.015, 2.123, 19.686], [4.522, 8.68, 23.421], [8.024, 4.9, 22.034], [2.773, 9.828, 23.843], [8.586, 6.103, 14.979], [6.271, 9.827, 23.844], [2.769, 7.386, 23.796], [9.774, 4.573, 23.85], [6.598, 9.935, 18.49], [4.429, 7.543, 19.594], [8.022, 8.68, 23.424], [11.236, 2.425, 17.292], [2.772, 6.015, 22.326], [8.023, 10.147, 22.029], [4.52, 7.425, 21.841], [9.759, 6.494, 20.069], [4.563, 0.255, 12.243], [2.942, 0.2, 16.36], [8.678, 3.957, 16.636], [6.126, 10.022, 8.606], [9.665, 10.215, 13.109], [3.239, 0.568, 14.138], [0.994, 5.629, 18.381], [5.994, 4.057, 13.55], [6.456, 8.358, 14.757], [6.404, 4.437, 17.198], [8.703, 8.132, 14.903], [2.543, 2.452, 15.083], [11.36, 2.406, 19.594], [7.742, 5.92, 18.304], [9.714, 6.633, 16.603], [7.615, 6.766, 13.033], [4.687, 4.076, 19.906], [6.593, 3.486, 19.208]]}, "notes_on_the_results": {"known_limit": "Where our DFT code holds a lanthanide's 4f shell in the core, it uses pslibrary's PAW files with an added f projector. That projector was set by agreement with VASP, so a repeat in VASP isn't wholly independent. "}, "run_times": ["melt and quench of 2 cells with the learned potential PET-MAD, 64 runs (162 atoms): 2,013 to 7,165 s each on 4 vCPUs (AMD EPYC, Intel Xeon).", "r²SCAN relaxation in our DFT code, 127 runs (162 atoms): 134 to 1,082 s each on 16 vCPUs (AMD EPYC, Intel Xeon).", "HSE06 single point in our DFT code, 4 runs (162 atoms): 441 to 840 s each on 16 vCPUs (AMD EPYC, Intel Xeon)."]}